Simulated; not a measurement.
{"material": "amorphous SiO₂/largely crystalline HfO₂ with an oxide layer of 75% Te and 25% Zr", "family": "dipole layers between amorphous silica and largely crystalline hafnia", "design": {"dopant": "Te", "codopant": "Zr", "share": 25}, "added_cations_1e14_per_cm2": {"Te": 5.44, "Zr": 1.81}, "method": "Learned potentials made this structure. NEP89 quenched the two films, and PET-MAD relaxed them, and then, with every mass set to 25 u, melted the middle of the stack at 5000 K, held it at 3200 K for 4.5 ps, cooled it to 1400 K in 9 ps and then to 100 K, and relaxed it. r²SCAN at 500 eV (PAW, Γ point, dipole correction) then relaxed it for up to 12 steps, towards 0.12 eV/Å. Atoms tagged 0 stayed where the potentials put them, and those tagged 2 moved as one body. The undoped stacks' and crystalline oxides' values were calculated beforehand in the DFT code, with the same PAW files. A threshold shift is the vacuum step of a blank, which is the same stack with a layer of HfO₂, less this stack's.", "check_against_measurements": "This method missed its check: for six elements, differences between mean shifts were 0.32 V off, where 0.25 was allowed and predicting no change gives 0.44. That supports a large change's direction, and not its size. The other quantities are unchecked. No measured shift was compared for Te. No measured shift was compared for Zr.", "limits": "There is no silicon channel, gate metal or fixed charge, and the layer was put at the interface by hand. The potentials have no explicit long-range electrostatics. PET-MAD's energies favour large dipoles more than r²SCAN's do, so it probably exaggerates differences between layers. The slab's free faces can set its gap. The melt's height is fixed by an assumed volume for each oxide, which the added thickness mostly repeats.", "note": "This is one small glass. Its step scatters from glass to glass by 0.6 to 1.2 V, depending on the layer, so only the mean of many is a prediction. A state's shares are as the DFT code divides it among the atoms, and another division would give other shares.", "zero_of_the_shifts": "The blank only adds HfO₂ to HfO₂, which should shift nothing, yet its vacuum step lies 0.26 ± 0.05 V from that of the stack with no layer, for an unknown cause. So the zero of these shifts is unsure by about that much, and those from the blank were mostly more negative than the measured ones.", "threshold_shift_of_all_cells_V": {"mean": -0.697, "standard_error": 0.067, "cells": 126, "mean_from_the_stack_with_no_layer": -0.439}, "r2SCAN": {"vacuum_step_hafnia_less_silica_eV": -1.351, "slab_gap_eV": 2.0, "highest_filled_state_shares": {"Si": 0.01, "O": 0.75, "Hf": 0.04, "Te": 0.2, "Zr": 0.0}, "lowest_empty_state_shares": {"Si": 0.02, "O": 0.46, "Hf": 0.0, "Te": 0.5, "Zr": 0.02}, "threshold_shift_V": -0.954, "largest_force_left_eV_per_angstrom": 0.297, "dopants": {"Te": {"effective_coordination_number": 3.31, "oxygen_bond_angstrom": 1.942, "share_of_its_oxygens_on_Si": 0.35, "share_of_its_oxygens_on_Hf": 0.5}, "Zr": {"effective_coordination_number": 5.5, "oxygen_bond_angstrom": 2.08, "share_of_its_oxygens_on_Si": 0.27, "share_of_its_oxygens_on_Hf": 0.45}}, "Si_O_Si_bridges": 41, "oxygens_on_one_Si": 15, "O_O_bonds": 0}, "structure_from_the_learned_potentials": {"cell_angstrom": [10.5, 10.5, 30.0], "elements": "Si O Si Si Si O O Si O O Si O O O O O Si O Si O O O O Si O Si Si O O O O Si O O O Si Si Si O O O Si Si Si Si O Si O O O O O O Si O O Si O O O O O O O O O Si O O Si O O Hf Hf O O O O Hf O Hf O O O O O O O Hf O O O O Hf Hf O O O Hf Hf O O Hf Hf O O O Hf O O O O O O O Hf Hf O Hf O O O O O O O O Hf O Hf O Hf Hf O O Hf O Hf O Hf O Hf Hf O O O O O Te O O O O Zr O Te Te O O O Te O Te Te O O O Zr", "tags": "000101000001100001110101011000110100001110110110101011000011010011101011212221211122111211212222122122212211221122212211112211121211211221221111111111111111111111111111", "positions_angstrom": [[4.517, 4.554, 6.376], [3.075, 4.313, 7.069], [4.161, 9.939, 6.393], [6.643, 6.945, 14.054], [8.043, 7.101, 6.458], [4.289, 0.694, 10.425], [4.951, 3.144, 5.719], [3.866, 0.668, 8.874], [1.1, 3.578, 8.736], [8.564, 9.489, 8.824], [5.426, 1.963, 6.736], [8.987, 10.277, 11.363], [9.367, 4.997, 12.746], [9.339, 2.092, 8.464], [1.422, 2.11, 6.628], [8.844, 5.83, 5.862], [1.598, 0.598, 7.209], [4.381, 8.51, 16.373], [4.074, 0.707, 12.029], [7.28, 8.3, 10.799], [9.036, 8.365, 6.52], [3.197, 2.103, 12.387], [6.899, 2.22, 7.302], [5.834, 9.146, 15.83], [2.257, 0.732, 8.688], [6.018, 7.334, 11.096], [8.691, 9.026, 10.373], [7.51, 6.721, 7.956], [4.508, 1.939, 8.09], [8.569, 0.456, 6.567], [0.082, 7.313, 13.023], [0.542, 7.267, 11.453], [5.689, 4.797, 7.482], [6.013, 5.936, 15.094], [2.621, 10.382, 6.173], [6.006, 6.187, 8.255], [9.541, 4.578, 6.577], [8.461, 1.982, 7.083], [4.618, 8.125, 11.369], [5.807, 6.25, 9.881], [9.951, 7.998, 10.519], [9.264, 9.726, 7.357], [1.709, 2.355, 13.24], [5.754, 6.574, 20.643], [1.624, 3.633, 7.183], [0.661, 5.724, 10.985], [0.016, 4.441, 11.755], [5.227, 0.574, 5.921], [6.244, 6.52, 12.499], [0.638, 4.596, 6.318], [7.032, 2.039, 17.531], [5.017, 7.252, 7.534], [2.018, 7.909, 11.391], [3.288, 8.397, 12.26], [9.304, 4.631, 8.211], [4.519, 5.859, 5.385], [5.155, 7.275, 5.908], [0.322, 10.137, 7.402], [6.171, 8.475, 14.379], [3.113, 9.988, 12.48], [6.736, 7.377, 5.524], [6.957, 8.746, 16.909], [4.384, 8.617, 5.486], [4.37, 9.854, 8.032], [6.058, 3.296, 12.807], [9.807, 3.482, 10.676], [9.623, 6.218, 13.785], [8.979, 3.137, 6.061], [4.42, 5.588, 20.465], [10.008, 3.449, 9.096], [3.356, 7.67, 13.737], [8.116, 0.7, 15.193], [3.632, 2.962, 23.095], [1.788, 6.77, 20.457], [8.876, 1.552, 22.61], [3.634, 1.59, 24.569], [1.885, 4.08, 22.793], [3.74, 0.162, 20.79], [0.134, 2.966, 23.09], [7.214, 2.734, 20.733], [5.443, 1.206, 20.519], [3.473, 3.428, 17.187], [5.381, 1.552, 22.609], [3.63, 6.85, 24.54], [0.125, 7.942, 20.843], [0.082, 5.462, 20.823], [9.178, 2.523, 18.852], [1.887, 9.337, 22.781], [3.821, 4.104, 19.281], [5.187, 2.55, 19.042], [7.133, 4.411, 24.614], [0.154, 2.618, 21.029], [3.629, 4.408, 24.615], [0.136, 8.22, 23.061], [5.381, 5.558, 24.179], [8.881, 4.077, 22.798], [0.492, 4.39, 17.407], [3.639, 9.646, 24.599], [8.886, 0.296, 24.187], [8.909, 1.407, 16.947], [5.381, 4.078, 22.803], [0.135, 4.411, 24.608], [7.136, 8.217, 23.065], [1.626, 2.231, 16.744], [0.132, 6.85, 24.533], [5.378, 6.805, 22.587], [3.534, 2.791, 20.929], [8.836, 6.526, 20.48], [5.39, 9.335, 22.784], [1.885, 6.81, 22.583], [8.579, 7.693, 18.848], [2.057, 5.017, 19.442], [7.13, 1.592, 24.571], [0.137, 9.648, 24.599], [0.135, 1.591, 24.56], [8.78, 1.305, 20.465], [3.637, 8.218, 23.063], [7.13, 6.851, 24.542], [7.227, 3.745, 18.716], [7.051, 7.76, 21.045], [5.462, 2.807, 15.485], [8.141, 4.26, 16.715], [8.877, 6.807, 22.584], [7.139, 9.647, 24.605], [6.96, 5.474, 20.334], [2.287, 7.734, 18.702], [5.129, 10.489, 18.627], [1.884, 5.558, 24.172], [7.132, 0.157, 20.709], [7.13, 2.964, 23.096], [0.074, 0.211, 20.363], [4.861, 1.561, 17.166], [8.882, 5.558, 24.174], [3.169, 6.06, 16.116], [1.718, 2.476, 18.905], [5.388, 0.296, 24.188], [1.889, 1.554, 22.608], [0.259, 3.954, 19.479], [8.885, 9.335, 22.782], [1.888, 0.296, 24.185], [10.25, 2.375, 15.971], [1.984, 1.289, 20.519], [3.726, 9.031, 19.344], [8.724, 10.42, 18.602], [3.383, 8.035, 21.023], [2.074, 10.248, 19.1], [5.567, 4.765, 17.931], [3.805, 4.642, 13.97], [9.537, 5.5, 16.921], [8.257, 1.823, 12.91], [1.231, 3.745, 12.549], [5.434, 0.668, 12.842], [0.314, 0.449, 17.333], [4.77, 4.664, 16.044], [5.365, 7.635, 19.334], [2.799, 7.766, 15.617], [9.4, 0.406, 13.192], [8.256, 6.971, 14.142], [0.621, 1.23, 12.757], [5.587, 0.23, 15.643], [0.258, 9.615, 18.742], [10.358, 5.657, 15.09], [4.48, 4.103, 12.382], [7.135, 8.976, 18.907], [2.099, 2.42, 14.75], [8.963, 5.015, 19.01], [3.077, 0.862, 16.789], [6.54, 1.623, 14.219]]}, "structure_after_r2SCAN": {"cell_angstrom": [10.5, 10.5, 30.0], "elements": "Si O Si Si Si O O Si O O Si O O O O O Si O Si O O O O Si O Si Si O O O O Si O O O Si Si Si O O O Si Si Si Si O Si O O O O O O Si O O Si O O O O O O O O O Si O O Si O O Hf Hf O O O O Hf O Hf O O O O O O O Hf O O O O Hf Hf O O O Hf Hf O O Hf Hf O O O Hf O O O O O O O Hf Hf O Hf O O O O O O O O Hf O Hf O Hf Hf O O Hf O Hf O Hf O Hf Hf O O O O O Te O O O O Zr O Te Te O O O Te O Te Te O O O Zr", "tags": "000101000001100001110101011000110100001110110110101011000011010011101011212221211122111211212222122122212211221122212211112211121211211221221111111111111111111111111111", "positions_angstrom": [[4.517, 4.554, 6.376], [3.075, 4.313, 7.069], [4.161, 9.939, 6.393], [6.76, 6.634, 13.934], [8.043, 7.101, 6.458], [4.333, 0.579, 10.378], [4.951, 3.144, 5.719], [3.866, 0.668, 8.874], [1.1, 3.578, 8.736], [8.564, 9.489, 8.824], [5.426, 1.963, 6.736], [8.976, 10.24, 11.499], [9.602, 4.993, 12.75], [9.339, 2.092, 8.464], [1.422, 2.11, 6.628], [8.844, 5.83, 5.862], [1.598, 0.598, 7.209], [4.235, 8.271, 16.279], [4.187, 0.595, 11.976], [7.345, 8.232, 10.791], [9.036, 8.365, 6.52], [3.44, 2.068, 12.27], [6.899, 2.22, 7.302], [5.667, 8.816, 15.572], [2.257, 0.732, 8.688], [6.108, 7.261, 11.094], [8.732, 9.098, 10.418], [7.51, 6.721, 7.956], [4.508, 1.939, 8.09], [8.569, 0.456, 6.567], [0.16, 7.417, 12.896], [0.617, 7.365, 11.318], [5.689, 4.797, 7.482], [6.309, 5.502, 14.949], [2.621, 10.382, 6.173], [6.006, 6.187, 8.255], [9.541, 4.578, 6.577], [8.461, 1.982, 7.083], [4.711, 7.987, 11.494], [5.802, 6.211, 9.863], [10.033, 8.09, 10.398], [9.264, 9.726, 7.357], [1.931, 2.454, 12.982], [5.679, 6.179, 20.225], [1.624, 3.633, 7.183], [0.693, 5.818, 10.842], [0.171, 4.509, 11.639], [5.227, 0.574, 5.921], [6.412, 6.236, 12.357], [0.638, 4.596, 6.318], [6.937, 1.552, 17.283], [5.017, 7.252, 7.534], [2.112, 7.965, 11.283], [3.33, 8.315, 12.293], [9.304, 4.631, 8.211], [4.519, 5.859, 5.385], [5.155, 7.275, 5.908], [0.322, 10.137, 7.402], [5.979, 8.041, 14.186], [3.253, 9.92, 12.55], [6.736, 7.377, 5.524], [6.85, 8.335, 16.57], [4.384, 8.617, 5.486], [4.37, 9.854, 8.032], [6.298, 3.125, 12.552], [9.832, 3.532, 10.668], [9.806, 6.296, 13.694], [8.979, 3.137, 6.061], [4.335, 5.207, 20.021], [10.008, 3.449, 9.096], [3.184, 7.546, 13.729], [8.062, 0.27, 15.013], [3.552, 2.565, 22.659], [1.707, 6.404, 20.0], [8.795, 1.154, 22.174], [3.554, 1.193, 24.134], [1.805, 3.683, 22.357], [3.65, -0.242, 20.394], [0.053, 2.569, 22.655], [7.13, 2.332, 20.37], [5.358, 0.78, 20.117], [3.504, 3.059, 16.854], [5.3, 1.155, 22.173], [3.55, 6.453, 24.105], [0.048, 7.544, 20.355], [-0.025, 5.049, 20.377], [9.071, 2.163, 18.531], [1.807, 8.94, 22.345], [3.693, 3.706, 18.882], [5.124, 2.21, 18.716], [7.052, 4.014, 24.178], [0.116, 2.227, 20.589], [3.549, 4.011, 24.18], [0.056, 7.823, 22.626], [5.3, 5.161, 23.743], [8.801, 3.68, 22.363], [0.322, 3.804, 16.903], [3.558, 9.249, 24.164], [8.805, -0.101, 23.751], [8.873, 1.208, 16.564], [5.3, 3.681, 22.368], [0.054, 4.013, 24.172], [7.055, 7.82, 22.63], [1.661, 1.9, 16.291], [0.052, 6.453, 24.097], [5.298, 6.408, 22.151], [3.419, 2.406, 20.518], [8.756, 6.118, 20.041], [5.31, 8.938, 22.348], [1.805, 6.413, 22.147], [8.512, 7.292, 18.401], [1.937, 4.682, 18.943], [7.05, 1.195, 24.135], [0.057, 9.251, 24.164], [0.054, 1.194, 24.125], [8.698, 0.87, 20.082], [3.556, 7.821, 22.627], [7.05, 6.454, 24.106], [7.09, 3.266, 18.468], [7.002, 7.338, 20.61], [5.463, 2.479, 15.159], [8.309, 3.278, 16.125], [8.796, 6.41, 22.148], [7.059, 9.25, 24.169], [6.885, 5.048, 19.959], [2.262, 7.339, 18.166], [5.038, 10.147, 18.251], [1.804, 5.161, 23.736], [7.057, -0.229, 20.337], [7.05, 2.567, 22.661], [0.002, -0.203, 19.96], [4.838, 1.234, 16.787], [8.802, 5.161, 23.738], [3.251, 5.729, 15.899], [1.722, 2.143, 18.492], [5.307, -0.101, 23.752], [1.808, 1.157, 22.172], [0.187, 3.547, 19.051], [8.805, 8.938, 22.346], [1.808, -0.101, 23.75], [10.37, 1.593, 15.068], [1.925, 0.899, 20.099], [3.67, 8.654, 18.872], [8.672, 10.08, 18.174], [3.277, 7.655, 20.551], [2.002, 9.869, 18.656], [5.639, 4.36, 17.529], [4.107, 4.599, 13.579], [9.325, 4.862, 16.409], [8.55, 1.867, 13.056], [1.511, 3.832, 12.236], [5.644, 0.487, 12.591], [0.24, 0.31, 17.058], [4.793, 4.349, 15.666], [5.32, 7.255, 18.917], [2.64, 7.406, 15.617], [9.796, 0.522, 13.387], [8.353, 6.901, 14.054], [0.864, 1.331, 12.516], [5.528, -0.11, 15.333], [0.159, 9.329, 18.283], [10.596, 5.785, 15.008], [4.832, 4.033, 12.031], [7.09, 8.56, 18.475], [2.258, 2.661, 14.511], [8.86, 4.621, 18.486], [3.019, 0.535, 16.291], [6.711, 1.414, 13.94]]}, "run_times": ["melt and quench of 2 cells with the learned potential PET-MAD, 64 runs (168 atoms): 2,189 to 7,628 s each on 4 vCPUs (AMD EPYC, Intel Xeon).", "r²SCAN relaxation, 128 runs (168 atoms): 124 to 956 s each on 16 vCPUs (AMD EPYC, Intel Xeon).", "HSE06 single point, 3 runs (168 atoms): 392 to 545 s each on 16 vCPUs (AMD EPYC)."]}